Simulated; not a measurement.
{"formula": "Ba2Zn3In4Ga", "space_group": "P-4m2", "property": "electric field gradients and quadrupole couplings", "method": {"name": "r²SCAN", "program": "dft", "known_error": "In our tests on 74 crystals, 83 quadrupole couplings of various elements lay typically 10% from the measured ones, and within 25% four times in five, though small ones can be far off."}, "notes": ["The gradients are for atoms at rest. Vzz is the tensor's principal value of largest size. A coupling is the size of eQVzz/h, for the isotope's tabulated quadrupole moment Q (Stone, IAEA, INDC(NDS)-0833, 2021). A site's number counts its element's sites in the structure's order.", "Spin–orbit coupling is left out, which can move the gradients at and beside In. In our tests it moved some heavy elements' by next to nothing, and Bi's in Bi₂Se₃ by over half."], "values": {"sites": {"Ba": {"Vzz_1e21_V_per_m2": 3.7, "asymmetry": 0.67, "isotope": "137Ba", "quadrupole_coupling_size_MHz": 21.1, "highest_NQR_line_MHz": 11.3}, "Zn1": {"Vzz_1e21_V_per_m2": -3.62, "asymmetry": 0.0, "isotope": "67Zn", "quadrupole_coupling_size_MHz": 10.7, "highest_NQR_line_MHz": 3.2}, "Zn2": {"Vzz_1e21_V_per_m2": -0.77, "asymmetry": 0.3, "isotope": "67Zn", "quadrupole_coupling_size_MHz": 2.28, "highest_NQR_line_MHz": 0.671}, "In1": {"Vzz_1e21_V_per_m2": -10.1, "asymmetry": 0.0, "isotope": "115In", "quadrupole_coupling_size_MHz": 188, "highest_NQR_line_MHz": 31.3}, "In2": {"Vzz_1e21_V_per_m2": -9.18, "asymmetry": 0.0, "isotope": "115In", "quadrupole_coupling_size_MHz": 171, "highest_NQR_line_MHz": 28.6}, "In3": {"Vzz_1e21_V_per_m2": 1.26, "asymmetry": 0.45, "isotope": "115In", "quadrupole_coupling_size_MHz": 23.5, "highest_NQR_line_MHz": 3.85}, "Ga": {"Vzz_1e21_V_per_m2": -4.97, "asymmetry": 0.0, "Vzz_axis": "along c", "isotope": "69Ga", "quadrupole_coupling_size_MHz": 20.5, "highest_NQR_line_MHz": 10.3}}}, "structure": {"cell": {"a": 4.711, "c": 11.551}, "sites": [["Ba", "2g", 0, 0.5, 0.2435], ["Zn", "1a", 0, 0, 0], ["Zn", "2g", 0, 0.5, 0.6355], ["In", "1c", 0.5, 0.5, 0.5], ["In", "1d", 0, 0, 0.5], ["In", "2g", 0, 0.5, 0.8716], ["Ga", "1b", 0.5, 0.5, 0]], "relaxed_in": "r²SCAN", "starting_structure": "a calculated one from the Alexandria database"}, "ground_state": {"method": "r²SCAN", "program": "dft", "energy_above_hull_meV_per_atom": 38, "magnetic_order": "none"}, "notes_on_the_results": {"notes": ["By Löwdin's projections, Ga's p orbital along the axis of Vzz holds 0.78 electrons, and the two across it 0.73 each on average. These counts move charge from anions to cations, so they compare only between sites with like neighbours, and to about 0.03 electron. In our tests an imbalance of under 0.2 electron followed the gradient poorly.", "At Ba, Zn1, Zn2, In1, In2 and In3, a coarser mesh of k-points may change the gradient by up to a quarter, or by 0.04 × 10²¹ V/m² where it is small."]}, "run_times": {"this_property": ["r²SCAN single point with electric field gradients, 2 runs (10 atoms): 25 s (726 k-points) and 31 s (1,568 k-points) on 16 vCPUs (AMD EPYC).", "r²SCAN single point (10 atoms, 384 k-points): 54 s on 4 vCPUs (AMD EPYC).", "Together these used 19 vCPU-minutes."]}}